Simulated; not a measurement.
{"material": "amorphous SiO₂/largely crystalline HfO₂ with an oxide layer of 75% Pr and 25% Sr", "family": "dipole layers between amorphous silica and largely crystalline hafnia", "design": {"dopant": "Sr", "codopant": "Pr", "share": 75}, "added_cations_1e14_per_cm2": {"Pr": 5.44, "Sr": 1.81}, "method": "Learned potentials made this structure. NEP89 quenched the two films, and PET-MAD relaxed them, and then, with every mass set to 25 u, melted the middle of the stack at 5000 K, held it at 3200 K for 4.5 ps, cooled it to 1400 K in 9 ps and then to 100 K, and relaxed it. r²SCAN in our DFT code at 500 eV (PAW, Γ point, dipole correction) then relaxed it for up to 12 steps, towards 0.12 eV/Å. Atoms tagged 0 stayed where the potentials put them, and those tagged 2 moved as one body. The undoped stacks' and crystalline oxides' values were calculated beforehand in our DFT code, with the same PAW files. A threshold shift is the vacuum step of a blank, which is the same stack with a layer of HfO₂, less this stack's. The learned potential is poor for open 4f shells, so it melted La in place of Pr, and only the DFT relaxation tells the two apart. There Pr is trivalent, with its 4f electrons held in the core, so their levels are left out of the gap.", "check_against_measurements": "This method missed its check: for six elements, differences between mean shifts were 0.32 V off, where 0.25 was allowed and predicting no change gives 0.44. That supports a large change's direction, and not its size. The other quantities are unchecked. No measured shift was compared for Pr. Measured with Sr alone, in other stacks: the most negative of five caps of unknown dose (Kirsch et al., Applied Physics Letters, 2008), whose shifts were 0.25 to 0.6 V in size (Sivasubramani et al., VLSI Symposium 2007).", "limits": "There is no silicon channel, gate metal or fixed charge, and the layer was put at the interface by hand. The potentials have no explicit long-range electrostatics. PET-MAD's energies favour large dipoles more than r²SCAN's do, so it probably exaggerates differences between layers. The slab's free faces can set its gap. The melt's height is fixed by an assumed volume for each oxide, which the added thickness mostly repeats.", "note": "This is one small glass. Its step scatters from glass to glass by 0.6 to 1.2 V, depending on the layer, so only the mean of many is a prediction. A state's shares are as our DFT code divides it among the atoms, and another division would give other shares.", "caution": "Some of these results are doubtful; see the notes after them.", "zero_of_the_shifts": "The blank only adds HfO₂ to HfO₂, which should shift nothing, yet its vacuum step lies 0.26 ± 0.05 V from that of the stack with no layer, for an unknown cause. So the zero of these shifts is unsure by about that much, and those from the blank were mostly more negative than the measured ones.", "threshold_shift_of_all_cells_V": {"mean": -0.801, "standard_error": 0.067, "cells": 128, "mean_from_the_stack_with_no_layer": -0.536}, "r2SCAN": {"vacuum_step_hafnia_less_silica_eV": -0.48, "slab_gap_eV": 3.765, "highest_filled_state_shares": {"O": 0.95, "Si": 0.0, "Hf": 0.03, "Pr": 0.01, "Sr": 0.0}, "lowest_empty_state_shares": {"O": 0.47, "Si": 0.04, "Hf": 0.03, "Pr": 0.44, "Sr": 0.01}, "threshold_shift_V": -1.448, "largest_force_left_eV_per_angstrom": 0.08, "dopants": {"Pr": {"effective_coordination_number": 5.13, "oxygen_bond_angstrom": 2.392, "share_of_its_oxygens_on_Si": 0.42, "share_of_its_oxygens_on_Hf": 0.58}, "Sr": {"effective_coordination_number": 4.83, "oxygen_bond_angstrom": 2.535, "share_of_its_oxygens_on_Si": 0.44, "share_of_its_oxygens_on_Hf": 0.78}}, "Si_O_Si_bridges": 42, "oxygens_on_one_Si": 12, "O_O_bonds": 0}, "structure_from_the_learned_potentials": {"cell_angstrom": [10.5, 10.5, 29.0], "elements": "O O O O Si O O Si Si Si O O Si O O O O Si Si O O O O O Si Si O Si O O O O O Si Si Si O Si Si Si Si O O O O O O Si O O O O O O O O O O Si Si Si O O Si O O Si O O O Si O O O O O Hf O O Hf O O O O Hf O O O O O O O Hf O Hf O Hf O O Hf O O Hf Hf Hf Hf O Hf Hf O O Hf O O Hf O O O O O O Hf Hf O Hf O O O O O Hf Hf Hf O O Hf O Hf O O Hf O O O Pr Sr Pr O O O Pr Pr O Sr O O O Pr O O O Pr O", "tags": "1011010000011000100100010110010101111111100011011001010111101110100100012111122221221221111122111222111211122112121221212111211212122222122112221111111111111111111", "positions_angstrom": [[4.87, 7.799, 10.464], [8.428, 9.501, 7.205], [1.258, 2.538, 9.376], [1.079, 5.66, 10.449], [6.46, 1.243, 5.729], [9.25, 6.137, 9.448], [7.334, 5.438, 5.446], [0.918, 10.482, 6.243], [5.293, 10.36, 7.974], [8.407, 6.592, 5.904], [3.147, 2.494, 5.812], [8.816, 7.597, 11.689], [8.17, 6.998, 10.362], [2.041, 4.934, 5.782], [6.105, 4.55, 7.696], [6.341, 0.931, 7.321], [5.182, 10.312, 9.583], [0.314, 2.493, 8.056], [7.405, 8.448, 7.901], [1.906, 10.082, 9.845], [0.814, 1.424, 6.966], [8.409, 8.034, 5.074], [5.873, 8.886, 7.512], [4.543, 5.321, 9.756], [0.693, 5.272, 6.65], [5.134, 9.34, 10.899], [5.683, 1.682, 12.101], [3.574, 0.929, 5.857], [9.287, 2.164, 8.449], [5.556, 2.945, 9.713], [3.861, 0.274, 7.333], [3.73, 9.67, 11.732], [2.281, 0.068, 5.345], [0.659, 9.481, 9.032], [5.558, 8.68, 15.547], [0.698, 5.136, 11.932], [6.871, 6.082, 10.653], [0.337, 6.458, 9.286], [9.115, 1.27, 9.776], [8.462, 4.009, 12.913], [2.225, 10.216, 11.453], [7.872, 6.982, 7.396], [10.147, 10.115, 5.294], [5.003, 0.852, 5.059], [6.321, 9.49, 11.952], [0.433, 8.026, 9.61], [0.218, 3.897, 7.315], [6.544, 2.332, 10.91], [2.163, 1.329, 11.64], [9.927, 5.966, 5.879], [1.153, 6.205, 7.877], [4.715, 5.897, 12.316], [7.592, 0.254, 5.068], [1.216, 9.47, 12.45], [3.555, 4.084, 7.823], [7.59, 1.212, 10.25], [8.239, 0.51, 13.566], [7.532, 3.436, 11.637], [1.079, 2.328, 10.994], [6.264, 4.364, 6.064], [5.266, 6.262, 10.856], [9.789, 10.296, 9.509], [9.593, 5.062, 12.287], [4.898, 4.13, 8.736], [10.031, 1.738, 11.067], [6.743, 2.852, 5.614], [3.355, 4.049, 6.197], [1.28, 3.62, 11.892], [0.94, 9.397, 7.447], [4.732, 4.597, 5.508], [8.635, 9.6, 5.596], [7.639, 8.33, 9.494], [4.535, 9.573, 22.126], [8.219, 9.568, 18.273], [2.934, 9.387, 18.04], [8.043, 6.104, 18.244], [9.59, 4.473, 18.493], [7.304, 0.827, 23.886], [2.006, 9.571, 21.92], [0.764, 2.573, 23.508], [7.303, 7.829, 23.897], [4.635, 4.335, 15.732], [7.303, 4.322, 23.892], [4.86, 4.327, 23.934], [6.285, 0.222, 13.685], [4.86, 7.821, 23.937], [4.539, 2.575, 22.121], [8.321, 7.85, 20.303], [8.466, 0.702, 20.322], [5.935, 4.209, 20.047], [3.322, 2.722, 17.984], [9.393, 3.025, 13.779], [6.009, 2.574, 23.514], [9.782, 9.573, 22.129], [3.259, 4.507, 17.061], [6.165, 1.744, 14.965], [7.082, 2.668, 19.551], [4.862, 0.826, 23.937], [7.255, 6.082, 21.936], [6.007, 9.573, 23.518], [8.45, 4.404, 20.203], [2.802, 6.287, 18.059], [9.693, 0.582, 18.621], [0.758, 6.074, 23.51], [2.357, 2.573, 19.723], [2.054, 9.763, 19.782], [3.147, 4.385, 20.326], [3.42, 7.824, 22.405], [6.003, 6.074, 23.518], [5.383, 6.054, 18.16], [4.518, 9.64, 14.663], [8.668, 7.825, 22.419], [9.996, 7.649, 16.568], [7.253, 9.575, 21.932], [6.742, 5.975, 19.839], [4.538, 6.076, 22.118], [10.116, 4.327, 23.939], [0.965, 1.066, 19.442], [2.057, 7.827, 23.884], [6.058, 0.863, 19.353], [9.784, 6.077, 22.124], [1.879, 5.9, 19.809], [6.993, 9.672, 19.874], [3.304, 0.797, 20.296], [3.424, 4.325, 22.402], [5.722, 8.002, 19.843], [6.72, 3.073, 17.612], [2.01, 2.576, 21.92], [7.391, 4.633, 13.979], [2.057, 4.321, 23.877], [4.321, 7.75, 18.41], [3.425, 0.824, 22.403], [8.671, 4.326, 22.417], [10.117, 0.825, 23.937], [9.786, 2.577, 22.125], [0.762, 9.571, 23.509], [9.052, 2.484, 18.492], [8.674, 0.825, 22.414], [2.057, 0.822, 23.874], [10.095, 0.571, 16.658], [9.285, 7.775, 18.445], [2.007, 6.08, 21.924], [10.114, 7.822, 23.941], [7.259, 2.58, 21.931], [6.697, 5.281, 16.277], [5.104, 3.709, 13.466], [0.224, 5.816, 15.112], [0.038, 6.325, 19.172], [2.936, 7.804, 20.184], [9.207, 4.447, 16.528], [1.154, 9.244, 16.362], [3.368, 7.55, 13.503], [5.205, 7.135, 15.231], [5.07, 1.194, 17.121], [1.7, 4.458, 15.993], [1.46, 5.989, 13.038], [6.962, 9.25, 15.008], [9.287, 9.654, 12.216], [0.308, 9.172, 18.851], [1.011, 4.021, 19.05], [1.928, 7.571, 15.181], [8.527, 2.12, 15.626], [5.393, 8.951, 17.158]]}, "structure_after_r2SCAN": {"cell_angstrom": [10.5, 10.5, 29.0], "elements": "O O O O Si O O Si Si Si O O Si O O O O Si Si O O O O O Si Si O Si O O O O O Si Si Si O Si Si Si Si O O O O O O Si O O O O O O O O O O Si Si Si O O Si O O Si O O O Si O O O O O Hf O O Hf O O O O Hf O O O O O O O Hf O Hf O Hf O O Hf O O Hf Hf Hf Hf O Hf Hf O O Hf O O Hf O O O O O O Hf Hf O Hf O O O O O Hf Hf Hf O O Hf O Hf O O Hf O O O Pr Sr Pr O O O Pr Pr O Sr O O O Pr O O O Pr O", "tags": "1011010000011000100100010110010101111111100011011001010111101110100100012111122221221221111122111222111211122112121221212111211212122222122112221111111111111111111", "positions_angstrom": [[4.845, 7.832, 10.315], [8.428, 9.501, 7.205], [1.225, 2.582, 9.394], [0.98, 5.559, 10.412], [6.46, 1.243, 5.729], [9.224, 6.255, 9.453], [7.334, 5.438, 5.446], [0.918, 10.482, 6.243], [5.293, 10.36, 7.974], [8.407, 6.592, 5.904], [3.147, 2.494, 5.812], [8.852, 7.712, 11.698], [8.154, 7.084, 10.414], [2.041, 4.934, 5.782], [6.105, 4.55, 7.696], [6.341, 0.931, 7.321], [5.168, 10.357, 9.572], [0.314, 2.493, 8.056], [7.405, 8.448, 7.901], [1.873, 10.222, 9.777], [0.814, 1.424, 6.966], [8.409, 8.034, 5.074], [5.873, 8.886, 7.512], [4.599, 5.289, 9.797], [0.693, 5.272, 6.65], [5.09, 9.339, 10.845], [5.612, 1.662, 12.014], [3.574, 0.929, 5.857], [9.287, 2.164, 8.449], [5.492, 2.862, 9.617], [3.861, 0.274, 7.333], [3.657, 9.652, 11.638], [2.281, 0.068, 5.345], [0.664, 9.48, 9.03], [5.069, 8.818, 15.451], [0.505, 5.131, 11.903], [6.848, 6.198, 10.777], [0.327, 6.475, 9.282], [9.087, 1.223, 9.728], [8.225, 4.062, 12.78], [2.198, 10.305, 11.379], [7.872, 6.982, 7.396], [10.147, 10.115, 5.294], [5.003, 0.852, 5.059], [6.258, 9.483, 11.914], [0.586, 8.022, 9.642], [0.218, 3.897, 7.315], [6.476, 2.285, 10.822], [2.179, 1.413, 11.631], [9.927, 5.966, 5.879], [1.153, 6.205, 7.877], [4.531, 6.065, 12.289], [7.592, 0.254, 5.068], [1.145, 9.564, 12.325], [3.555, 4.084, 7.823], [7.571, 1.155, 10.223], [8.077, 0.44, 13.684], [7.434, 3.455, 11.442], [1.02, 2.345, 10.999], [6.264, 4.364, 6.064], [5.219, 6.34, 10.87], [9.753, 10.242, 9.47], [9.386, 5.118, 12.194], [4.898, 4.13, 8.736], [10.01, 1.654, 11.038], [6.743, 2.852, 5.614], [3.355, 4.049, 6.197], [1.08, 3.61, 11.952], [0.94, 9.397, 7.447], [4.732, 4.597, 5.508], [8.635, 9.6, 5.596], [7.619, 8.372, 9.494], [3.825, 9.824, 21.869], [7.585, 9.801, 18.026], [2.315, 9.633, 17.81], [7.362, 6.354, 17.981], [8.942, 4.706, 18.288], [6.594, 1.078, 23.629], [1.296, 9.822, 21.663], [0.054, 2.825, 23.252], [6.594, 8.08, 23.641], [4.25, 4.382, 15.503], [6.594, 4.573, 23.635], [4.15, 4.578, 23.678], [6.129, 0.199, 13.64], [4.15, 8.072, 23.68], [3.829, 2.827, 21.864], [7.649, 8.112, 20.047], [7.764, 0.947, 20.073], [5.243, 4.421, 19.788], [2.786, 2.979, 17.791], [9.126, 3.066, 13.642], [5.299, 2.825, 23.258], [9.072, 9.824, 21.872], [3.01, 4.791, 16.947], [5.872, 1.788, 14.821], [6.433, 2.897, 19.306], [4.152, 1.077, 23.68], [6.545, 6.333, 21.68], [5.297, 9.824, 23.261], [7.745, 4.65, 19.958], [2.128, 6.564, 17.842], [9.061, 0.801, 18.436], [0.049, 6.325, 23.254], [1.718, 2.825, 19.465], [1.416, 10.016, 19.556], [2.488, 4.645, 20.062], [2.711, 8.075, 22.149], [5.293, 6.326, 23.261], [4.655, 6.196, 17.844], [4.191, 9.802, 14.451], [7.958, 8.076, 22.162], [9.433, 7.835, 16.368], [6.544, 9.826, 21.676], [6.056, 6.175, 19.586], [3.828, 6.327, 21.861], [9.406, 4.579, 23.682], [0.328, 1.303, 19.222], [1.347, 8.078, 23.627], [5.421, 1.099, 19.037], [9.074, 6.328, 21.868], [1.199, 6.134, 19.554], [6.322, 9.884, 19.596], [2.653, 1.046, 20.051], [2.714, 4.576, 22.146], [5.061, 8.165, 19.6], [6.172, 3.421, 17.38], [1.3, 2.827, 21.663], [7.07, 4.655, 13.777], [1.347, 4.572, 23.62], [3.638, 7.968, 18.188], [2.716, 1.075, 22.146], [7.962, 4.577, 22.161], [9.407, 1.076, 23.681], [9.076, 2.829, 21.868], [0.052, 9.822, 23.253], [8.434, 2.702, 18.253], [7.964, 1.076, 22.158], [1.347, 1.073, 23.617], [9.546, 0.806, 16.5], [8.635, 8.005, 18.195], [1.298, 6.331, 21.667], [9.405, 8.073, 23.685], [6.549, 2.831, 21.674], [6.243, 5.489, 15.994], [4.758, 3.713, 13.267], [-0.12, 6.046, 15.004], [-0.656, 6.55, 18.969], [2.282, 8.056, 19.953], [8.714, 4.72, 16.304], [0.542, 9.476, 16.241], [2.978, 7.698, 13.383], [4.602, 7.289, 15.167], [4.474, 1.446, 16.813], [1.43, 4.784, 15.886], [1.238, 6.03, 12.983], [6.566, 9.179, 15.005], [9.238, 9.813, 12.178], [-0.33, 9.396, 18.641], [0.318, 4.243, 18.883], [1.378, 7.897, 14.931], [8.091, 2.369, 15.515], [4.801, 9.18, 17.025]]}, "notes_on_the_results": {"known_limit": "Where our DFT code holds a lanthanide's 4f shell in the core, it uses pslibrary's PAW files with an added f projector. That projector was set by agreement with VASP, so a repeat in VASP isn't wholly independent. "}, "run_times": ["melt and quench of 2 cells with the learned potential PET-MAD, 64 runs (163 atoms): 2,326 to 5,967 s each on 4 vCPUs (AMD EPYC, Intel Xeon).", "r²SCAN relaxation in our DFT code, 128 runs (163 atoms): 181 to 1,067 s each on 16 vCPUs (AMD EPYC, Intel Xeon).", "HSE06 single point in our DFT code, 4 runs (163 atoms): 485 to 1,467 s each on 16 vCPUs (AMD EPYC, Intel Xeon)."]}